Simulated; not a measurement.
{"formula": "C14H19BrO4", "space_group": "P2_1", "property": "refractive index and optical absorption", "method": {"name": "r²SCAN+rVV10 by independent particles, moved to HSE06's gap, without excitons, local fields, phonons or spin–orbit coupling", "program": "dft", "known_error": "In our tests on three crystals of molecules or rare-gas atoms the refractive index was 6 to 9% too high, partly because their relaxed cells are denser than the measured ones."}, "notes": ["The onsets rest on HSE06's gap, which is too narrow in such crystals, and leave out excitons, which lower a real edge and so take back much of that error, or reverse it. In our two tests, that gap lay 0.3 and 0.4 eV above the measured edge of absorption.", "Coordinates of k are in the reciprocal axes of the conventional cell.", "The remaining notes are on the crystal's structure and ground state.", "In a crystal of molecules, the gap in r²SCAN+rVV10 was typically 35 to 45% narrower than by G₀W₀ in our tests."], "values": {"refractive_index_at_long_wavelengths": 1.64, "electronic_permittivity": 2.67, "refractive_index_at_589_nm": 1.65, "refractive_index_at_589_nm_by_polarisation": {"at 43° from a": 1.62, "at 28° from c": 1.65, "along b": 1.68}, "birefringence_at_long_wavelengths": 0.055, "birefringence_at_589_nm": 0.058, "abbe_number": 64, "onset_of_direct_absorption_at_1_per_μm_eV": 5.89, "onset_above_band_gap_eV": 0.69, "onset_of_direct_absorption_at_10_per_μm_eV": 7.89, "direct_absorption_at_589_nm_per_μm": 0, "efficiency_of_an_ideal_solar_cell_0.5_μm_thick_by_direct_absorption_percent": 0.0}, "structure": {"cell": {"a": 7.085, "b": 8.565, "c": 11.042, "beta": 105.15}, "sites": [["C", "2a", 0.0275, 0, 0.0489], ["C", "2a", 0.0479, 0.7268, 0.5413], ["C", "2a", 0.1137, 0.9895, 0.1891], ["C", "2a", 0.1678, 0.1964, 0.514], ["C", "2a", 0.1856, 0.0061, 0.9779], ["C", "2a", 0.2153, 0.1606, 0.6526], ["C", "2a", 0.2609, 0.117, 0.2383], ["C", "2a", 0.316, 0.3623, 0.2798], ["C", "2a", 0.3287, 0.137, 0.0229], ["C", "2a", 0.3595, 0.1149, 0.381], ["C", "2a", 0.3949, 0.2907, 0.4101], ["C", "2a", 0.3999, 0.5528, 0.8078], ["C", "2a", 0.4153, 0.1546, 0.1646], ["C", "2a", 0.4605, 0.3283, 0.2015], ["H", "2a", 0.0028, 0.9914, 0.2411], ["H", "2a", 0.0598, 0.6074, 0.9691], ["H", "2a", 0.0723, 0.4029, 0.9844], ["H", "2a", 0.0751, 0.7488, 0.6416], ["H", "2a", 0.0935, 0.8278, 0.4958], ["H", "2a", 0.1314, 0.6251, 0.5254], ["H", "2a", 0.1228, 0.0192, 0.8773], ["H", "2a", 0.1341, 0.0572, 0.6676], ["H", "2a", 0.1732, 0.2574, 0.7039], ["H", "2a", 0.2696, 0.8967, 0.9934], ["H", "2a", 0.2648, 0.482, 0.2805], ["H", "2a", 0.2994, 0.6036, 0.857], ["H", "2a", 0.327, 0.5508, 0.708], ["H", "2a", 0.3714, 0.1401, 0.69], ["H", "2a", 0.3881, 0.8452, 0.7449], ["H", "2a", 0.4341, 0.4022, 0.1182], ["H", "2a", 0.4306, 0.4329, 0.8398], ["H", "2a", 0.4897, 0.0417, 0.4059], ["H", "2a", 0.4529, 0.8225, 0.5467], ["O", "2a", 0.1524, 0.2625, 0.2238], ["O", "2a", 0.2302, 0.0668, 0.4516], ["O", "2a", 0.2799, 0.328, 0.4933], ["O", "2a", 0.3856, 0.2196, 0.9503], ["Br", "2a", 0.2403, 0.7835, 0.2334]], "relaxed_in": "r²SCAN+rVV10", "starting_structure": "a measured one from the Crystallography Open Database"}, "ground_state": {"method": "r²SCAN+rVV10", "program": "dft", "energy_above_hull_meV_per_atom": 185, "magnetic_order": "none"}, "notes_on_the_results": {"notes": ["Every transition is moved up by 1.34 eV, which makes the least direct gap 5.22 eV, as in HSE06. That is also its band gap, to within 0.02 eV.", "The transition across r²SCAN+rVV10's least direct gap, at the zone-boundary point k = (0, 0, 0.5), is weak: its Kane energy 2|p|²/m is 0.01 eV, as a mean over polarisations. That is summed over the 2 transitions within about 0.03 eV of the lowest. The first transition at that point whose mean Kane energy is 1 eV or more lies 2.78 eV higher.", "Direct absorption that is under 1 per μm, but can still matter in a thick piece, begins at the least direct gap of 5.22 eV.", "Some polarisation reaches 1 per μm at 5.80 eV, and at 6.32 eV all of them do, a spread of 0.52 eV. The first polarisation lies at 7° from c and the last nearly perpendicular to the bc plane, 76° apart. In between, the strongest absorption falls back to 1.3 per μm, at 6.16 eV.", "Up to 12 eV, the mean ε₂, smoothed by 0.1 eV, has peaks of 0.24 at 6.6 eV, 1.5 at 8.1 eV and 2.0 at 9.2 eV.", "The remaining notes are on the crystal's structure and ground state.", "Its volume ends 5% smaller than in the measured structure from which it began. The calculation leaves out thermal and zero-point expansion."]}, "run_times": {"this_property": ["HSE06 single point with band energies (76 atoms, 12 k-points, bands at 6 k-points): 81 s on 32 vCPUs (Intel Xeon).", "r²SCAN+rVV10 single point with independent-particle optics (76 atoms, 30 k-points, 274 bands, k·p interpolation between the k-points): 1.9 min on 16 vCPUs (Intel Xeon).", "r²SCAN+rVV10 single point with independent-particle optics (76 atoms, 30 k-points, 1 k-point for the optics, 109 empty bands): 61 s on 16 vCPUs (Intel Xeon).", "Together these used 89 vCPU-minutes."]}}